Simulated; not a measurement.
{"formula": "La5Ru2Ir", "space_group": "I4/mcm", "property": "orbital make-up of the electronic states", "method": {"name": "r²SCAN, with Löwdin's projections of the states", "program": "our DFT code", "known_error": "In our tests on 61 crystals, our DFT code and VASP agreed within 0.05 eV on a centre and 1 point on a share nine times in ten, but another choice of orbitals often changes a share by 10 to 60% of itself, and typically moves a centre by 0.1 eV, or by 0.3 for an early metal's d and 0.7 for a metal's p."}, "notes": ["Our DFT code projects the states on free atoms' orbitals, made orthogonal by Löwdin's method, and our own script averages over energy, so counts and shares are approximate.", "A shell's centre is the mean energy of the middle 80% of its filled states, over all its element's atoms, and its marks are the means around their 10% and 90% points. Its count includes its share of the bonds, so a formally empty shell has one too.", "Energies are from the Fermi level, and states are counted down to −12 eV, or −17 for La 5d. A shell may have gaps between its marks, so its centre is a mean and needn't be a level. Weight in a distant band can pull a mark far out, and the centre too.", "Densities of states are of both spins, and are converged to about 5%, except beside narrow peaks and in dips. Those at the Fermi level are averaged over about 0.1 eV, so beside a steep edge they take in its tail.", "The rest of the states lies in shells that aren't named, such as most elements' outer s, or in no orbital, as between the atoms. Most metals' empty p shells aren't projected on, so their neighbours' counts and shares take in part of that weight.", "The d shell of La is wide enough to take in part of the neighbours' states, so its weight in the filled states and at the Fermi level can be too high.", "The f shell of La is empty in the free atom, so its count is mixed in from other states, and its weight in the filled states and at the Fermi level depends much on the projection.", "These states are calculated without spin–orbit coupling, which would split Ir 5d."], "values": {"filled_shells": {"La 5d": {"electrons_per_atom": 2.2, "centre_eV": -1.98, "lower_mark_eV": -3.3, "upper_mark_eV": -0.3}, "La 4f": {"electrons_per_atom": 0.2, "centre_eV": -1.55, "lower_mark_eV": -2.7, "upper_mark_eV": -0.3}, "Ru 4d": {"electrons_per_atom": 7.4, "centre_eV": -1.89, "lower_mark_eV": -2.9, "upper_mark_eV": -0.9}, "Ir 5d": {"electrons_per_atom": 8.1, "centre_eV": -2.08, "lower_mark_eV": -2.7, "upper_mark_eV": -1.4}}, "states_at_the_fermi_level_per_eV_per_atom": 0.83, "mean_states_per_eV_per_atom_in_ranges_from_the_fermi_level": {"−1.5 to 0 eV": 0.9, "−0.3 to 0 eV": 0.82, "0 to 0.3 eV": 0.77, "0 to 1.5 eV": 1.06}, "shares_at_the_fermi_level_percent": {"La 5d": 61, "Ru 4d": 12, "La 4f": 6, "Ir 5d": 5, "the rest": 17}, "states_at_the_fermi_level_per_eV_per_atom_of_its_element": {"La 5d": 0.81, "La 4f": 0.079, "Ru 4d": 0.39, "Ir 5d": 0.32}}, "structure": {"cell": {"a": 7.7, "c": 14.015}, "sites": [["La", "4c", 0, 0, 0], ["La", "16l", 0.1746, 0.6746, 0.1391], ["Ru", "8h", 0.367, 0.867, 0], ["Ir", "4a", 0, 0, 0.25]], "relaxed_in": "r²SCAN", "starting_structure": "a calculated one from the Alexandria database"}, "ground_state": {"method": "r²SCAN", "program": "our DFT code", "energy_above_hull_meV_per_atom": 67, "magnetic_order": "none"}, "notes_on_the_results": {"notes": ["Within 1.5 eV of the Fermi level the density of states, per eV and atom and averaged over about 0.1 eV, is highest (1.54) at the lower end of that range. Within 1.5 eV of the Fermi level it is lowest (0.63) at −0.40 eV."]}, "run_times": {"this_property": ["Our DFT code, r²SCAN single point with density of states (16 atoms, 6×6×6 k-mesh, 10×10×10 k-mesh for the density of states): 59 s on 16 vCPUs (Intel Xeon)."]}}